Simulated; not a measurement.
{"material": "amorphous SiO₂/largely crystalline HfO₂ with an oxide layer of 75% Sm and 25% Zr", "family": "dipole layers between amorphous silica and largely crystalline hafnia", "design": {"dopant": "Zr", "codopant": "Sm", "share": 75}, "added_cations_1e14_per_cm2": {"Sm": 5.44, "Zr": 1.81}, "method": "Learned potentials made this structure. NEP89 quenched the two films, and PET-MAD relaxed them, and then, with every mass set to 25 u, melted the middle of the stack at 5000 K, held it at 3200 K for 4.5 ps, cooled it to 1400 K in 9 ps and then to 100 K, and relaxed it. r²SCAN in our DFT code at 500 eV (PAW, Γ point, dipole correction) then relaxed it for up to 12 steps, towards 0.12 eV/Å. Atoms tagged 0 stayed where the potentials put them, and those tagged 2 moved as one body. The undoped stacks' and crystalline oxides' values were calculated beforehand in our DFT code, with the same PAW files. A threshold shift is the vacuum step of a blank, which is the same stack with a layer of HfO₂, less this stack's. The learned potential is poor for open 4f shells, so it melted Y in place of Sm, and only the DFT relaxation tells the two apart. There Sm is trivalent, with its 4f electrons held in the core, so their levels are left out of the gap.", "check_against_measurements": "This method missed its check: for six elements, differences between mean shifts were 0.32 V off, where 0.25 was allowed and predicting no change gives 0.44. That supports a large change's direction, and not its size. The other quantities are unchecked. No measured shift was compared for Sm. No measured shift was compared for Zr.", "limits": "There is no silicon channel, gate metal or fixed charge, and the layer was put at the interface by hand. The potentials have no explicit long-range electrostatics. PET-MAD's energies favour large dipoles more than r²SCAN's do, so it probably exaggerates differences between layers. The slab's free faces can set its gap. The melt's height is fixed by an assumed volume for each oxide, which the added thickness mostly repeats.", "note": "This is one small glass. Its step scatters from glass to glass by 0.6 to 1.2 V, depending on the layer, so only the mean of many is a prediction. A state's shares are as our DFT code divides it among the atoms, and another division would give other shares.", "caution": "Some of these results are doubtful; see the notes after them.", "zero_of_the_shifts": "The blank only adds HfO₂ to HfO₂, which should shift nothing, yet its vacuum step lies 0.26 ± 0.05 V from that of the stack with no layer, for an unknown cause. So the zero of these shifts is unsure by about that much, and those from the blank were mostly more negative than the measured ones.", "threshold_shift_of_all_cells_V": {"mean": -0.406, "standard_error": 0.067, "cells": 128, "mean_from_the_stack_with_no_layer": -0.142}, "r2SCAN": {"vacuum_step_hafnia_less_silica_eV": -1.305, "slab_gap_eV": 3.818, "highest_filled_state_shares": {"O": 0.94, "Si": 0.01, "Hf": 0.02, "Zr": 0.02, "Sm": 0.02}, "lowest_empty_state_shares": {"O": 0.46, "Si": 0.0, "Hf": 0.54, "Zr": 0.0, "Sm": 0.0}, "threshold_shift_V": 0.214, "largest_force_left_eV_per_angstrom": 0.595, "dopants": {"Sm": {"effective_coordination_number": 5.34, "oxygen_bond_angstrom": 2.324, "share_of_its_oxygens_on_Si": 0.38, "share_of_its_oxygens_on_Hf": 0.62}, "Zr": {"effective_coordination_number": 5.45, "oxygen_bond_angstrom": 2.107, "share_of_its_oxygens_on_Si": 0.0, "share_of_its_oxygens_on_Hf": 0.83}}, "Si_O_Si_bridges": 43, "oxygens_on_one_Si": 9, "O_O_bonds": 0}, "structure_from_the_learned_potentials": {"cell_angstrom": [10.5, 10.5, 29.0], "elements": "O O O Si O O Si Si O O O O O O Si O O Si Si O O O Si O O Si Si Si Si O O O Si Si O O O O O O O O O Si O Si O O O O O O Si Si Si O Si O Si O Si O O Si O Si Si O O O O O O O Hf Hf O O O Hf O O O Hf O Hf Hf O O O O Hf O Hf O O Hf O Hf O Hf O O Hf O Hf O O O O O O Hf O O O O Hf Hf Hf O O O O O Hf O Hf O O O Hf Hf Hf O O Hf O Hf O O O O O O Zr O Sm Sm O O Sm Sm O O Sm O O O Sm O O O Zr O", "tags": "010101000100110001111001111100000010100001110011001100111000000011110011212111122111122221111111211112222122122221112211222111121211211221221121111111111111111111111", "positions_angstrom": [[1.491, 1.993, 8.668], [3.095, 3.235, 10.539], [9.067, 2.102, 5.162], [5.125, 9.053, 11.541], [9.126, 8.83, 7.32], [9.582, 6.295, 11.77], [10.117, 4.784, 8.044], [3.852, 3.66, 6.331], [1.049, 8.034, 7.386], [5.017, 8.837, 9.935], [8.272, 7.332, 5.319], [5.706, 0.946, 7.889], [7.429, 2.195, 9.545], [0.361, 10.148, 8.703], [5.2, 6.271, 6.946], [8.322, 10.027, 5.124], [3.523, 3.583, 7.891], [0.971, 0.75, 9.683], [3.265, 6.91, 11.84], [0.918, 4.529, 11.956], [8.975, 9.02, 11.555], [2.605, 4.09, 5.419], [10.39, 8.672, 8.322], [4.093, 10.099, 12.18], [7.424, 6.973, 10.607], [7.665, 2.627, 11.108], [7.811, 10.12, 11.262], [10.056, 4.781, 11.242], [1.323, 4.971, 5.793], [8.034, 4.657, 5.516], [4.728, 7.453, 5.94], [4.507, 6.543, 8.393], [7.152, 0.854, 8.64], [3.943, 8.838, 6.236], [2.92, 7.438, 10.297], [4.949, 4.838, 6.241], [10.182, 4.79, 9.618], [9.481, 3.463, 7.34], [6.614, 1.457, 5.443], [8.233, 0.871, 7.421], [0.058, 4.29, 5.054], [7.456, 10.148, 9.671], [3.798, 5.411, 11.928], [3.948, 7.934, 9.094], [1.112, 4.947, 7.421], [1.286, 8.006, 5.774], [10.462, 1.276, 10.76], [2.255, 0.036, 10.431], [4.82, 10.1, 5.809], [6.773, 6.34, 7.207], [8.937, 3.601, 11.518], [9.945, 7.75, 9.574], [9.26, 3.594, 5.723], [5.319, 1.043, 6.299], [2.673, 2.992, 9.094], [4.742, 7.619, 12.211], [2.61, 0.151, 12.019], [9.29, 6.03, 7.404], [9.034, 8.709, 5.695], [0.013, 8.662, 5.046], [8.076, 6.075, 6.323], [2.578, 8.879, 5.385], [1.52, 6.485, 5.296], [8.101, 0.973, 5.798], [6.538, 9.55, 12.055], [1.569, 8.448, 14.016], [8.918, 7.496, 10.83], [2.141, 7.322, 12.939], [3.565, 8.89, 7.815], [4.25, 2.17, 5.903], [2.307, 1.589, 12.578], [8.067, 1.142, 11.857], [6.92, 5.473, 23.248], [0.84, 2.417, 18.402], [4.207, 5.71, 23.348], [4.523, 9.056, 19.632], [6.867, 5.718, 13.691], [8.364, 8.259, 16.055], [0.481, 5.542, 18.199], [4.324, 1.807, 23.387], [8.231, 0.358, 23.39], [2.473, 4.317, 20.121], [5.782, 3.668, 19.93], [9.768, 8.897, 19.519], [4.189, 4.216, 14.623], [6.989, 7.4, 22.561], [1.425, 3.666, 21.779], [5.286, 7.423, 23.781], [0.005, 3.59, 23.367], [0.316, 8.49, 17.673], [8.969, 10.195, 18.213], [1.946, 4.118, 18.136], [5.399, 7.332, 15.888], [9.741, 9.725, 16.274], [8.239, 1.466, 21.037], [0.889, 6.239, 15.622], [9.582, 9.18, 23.183], [6.104, 5.969, 18.412], [4.505, 5.384, 19.33], [5.751, 8.992, 17.976], [7.955, 3.918, 17.125], [8.048, 8.158, 23.954], [8.334, 6.283, 21.417], [9.198, 5.21, 22.941], [5.715, 2.056, 21.954], [1.98, 0.453, 18.35], [2.738, 2.216, 22.306], [4.918, 5.497, 21.533], [3.016, 9.162, 18.143], [2.353, 5.122, 22.785], [3.002, 0.099, 23.547], [8.507, 9.114, 21.472], [6.409, 3.978, 21.799], [7.596, 5.8, 16.273], [3.29, 9.52, 21.252], [0.415, 7.327, 20.206], [10.281, 6.87, 23.427], [4.197, 9.037, 23.017], [6.941, 7.498, 17.363], [4.612, 1.97, 19.465], [4.655, 3.757, 23.862], [5.515, 0.118, 23.507], [8.042, 3.397, 22.846], [8.784, 2.129, 17.153], [8.506, 7.373, 18.849], [9.545, 5.815, 19.598], [4.01, 3.544, 18.149], [9.409, 1.902, 22.724], [6.106, 3.622, 16.319], [0.23, 0.452, 23.335], [9.488, 4.204, 15.86], [5.741, 5.45, 15.234], [6.851, 0.217, 21.882], [1.714, 7.182, 17.038], [3.987, 1.043, 17.736], [2.901, 7.45, 23.243], [1.711, 0.32, 21.814], [4.057, 7.228, 19.955], [1.317, 6.927, 22.036], [5.822, 8.871, 21.614], [0.303, 2.028, 21.222], [0.015, 5.116, 21.336], [0.859, 8.896, 22.15], [5.702, 0.376, 19.992], [0.95, 0.462, 16.648], [0.117, 2.411, 15.915], [1.577, 9.798, 13.018], [4.355, 9.544, 16.253], [2.615, 3.694, 12.834], [4.464, 0.956, 15.215], [8.633, 4.076, 19.07], [10.426, 1.212, 12.922], [9.41, 1.748, 19.208], [0.631, 2.821, 14.076], [9.599, 0.742, 14.926], [6.124, 5.559, 11.714], [0.032, 8.452, 14.554], [2.153, 3.128, 16.308], [6.385, 3.426, 11.594], [9.348, 6.37, 14.971], [0.674, 10.367, 19.853], [2.873, 1.274, 20.054], [2.535, 8.482, 15.359], [4.18, 2.667, 16.07], [3.087, 5.901, 17.781]]}, "structure_after_r2SCAN": {"cell_angstrom": [10.5, 10.5, 29.0], "elements": "O O O Si O O Si Si O O O O O O Si O O Si Si O O O Si O O Si Si Si Si O O O Si Si O O O O O O O O O Si O Si O O O O O O Si Si Si O Si O Si O Si O O Si O Si Si O O O O O O O Hf Hf O O O Hf O O O Hf O Hf Hf O O O O Hf O Hf O O Hf O Hf O Hf O O Hf O Hf O O O O O O Hf O O O O Hf Hf Hf O O O O O Hf O Hf O O O Hf Hf Hf O O Hf O Hf O O O O O O Zr O Sm Sm O O Sm Sm O O Sm O O O Sm O O O Zr O", "tags": "010101000100110001111001111100000010100001110011001100111000000011110011212111122111122221111111211112222122122221112211222111121211211221221121111111111111111111111", "positions_angstrom": [[1.491, 1.993, 8.668], [3.103, 3.218, 10.528], [9.067, 2.102, 5.162], [5.089, 9.097, 11.505], [9.126, 8.83, 7.32], [9.431, 6.308, 11.774], [10.117, 4.784, 8.044], [3.852, 3.66, 6.331], [1.049, 8.034, 7.386], [5.05, 8.69, 9.936], [8.272, 7.332, 5.319], [5.706, 0.946, 7.889], [7.451, 2.188, 9.527], [0.335, 10.159, 8.67], [5.2, 6.271, 6.946], [8.322, 10.027, 5.124], [3.523, 3.583, 7.891], [0.924, 0.769, 9.656], [3.095, 6.98, 11.741], [0.832, 4.669, 11.898], [8.964, 9.006, 11.483], [2.605, 4.09, 5.419], [10.39, 8.672, 8.322], [4.357, 10.492, 11.804], [7.437, 6.981, 10.337], [7.621, 2.557, 11.118], [7.738, 10.057, 11.25], [9.942, 4.788, 11.225], [1.323, 4.971, 5.793], [8.034, 4.657, 5.516], [4.728, 7.453, 5.94], [4.507, 6.543, 8.393], [7.152, 0.854, 8.64], [3.943, 8.838, 6.236], [2.788, 7.513, 10.192], [4.949, 4.838, 6.241], [10.102, 4.812, 9.61], [9.481, 3.463, 7.34], [6.614, 1.457, 5.443], [8.233, 0.871, 7.421], [0.058, 4.29, 5.054], [7.364, 10.129, 9.667], [3.751, 5.53, 11.713], [3.912, 7.924, 9.074], [1.112, 4.947, 7.421], [1.286, 8.006, 5.774], [10.375, 1.288, 10.697], [2.247, 0.101, 10.347], [4.82, 10.1, 5.809], [6.773, 6.34, 7.207], [8.803, 3.647, 11.474], [10.011, 7.729, 9.569], [9.26, 3.594, 5.723], [5.319, 1.043, 6.299], [2.682, 2.967, 9.088], [4.365, 7.899, 12.31], [2.775, 0.218, 11.884], [9.29, 6.03, 7.404], [9.034, 8.709, 5.695], [0.013, 8.662, 5.046], [8.076, 6.075, 6.323], [2.578, 8.879, 5.385], [1.52, 6.485, 5.296], [8.101, 0.973, 5.798], [6.562, 9.326, 12.076], [1.548, 8.372, 13.886], [8.884, 7.494, 10.73], [1.89, 7.161, 12.81], [3.565, 8.89, 7.815], [4.25, 2.17, 5.903], [2.291, 1.538, 12.573], [7.983, 1.068, 11.842], [6.89, 5.659, 22.894], [0.843, 2.598, 17.971], [4.178, 5.896, 22.994], [4.48, 9.228, 19.285], [6.79, 5.88, 13.327], [8.314, 8.423, 15.687], [0.487, 5.783, 17.782], [4.295, 1.993, 23.034], [8.202, 0.544, 23.036], [2.402, 4.489, 19.733], [5.722, 3.834, 19.582], [9.732, 9.093, 19.209], [4.176, 4.457, 14.368], [6.96, 7.586, 22.208], [1.396, 3.852, 21.425], [5.257, 7.609, 23.427], [-0.024, 3.776, 23.013], [0.308, 8.742, 17.403], [8.872, 10.352, 17.897], [1.921, 4.303, 17.707], [5.424, 7.562, 15.551], [9.652, 9.884, 15.989], [8.179, 1.674, 20.723], [0.855, 6.8, 15.166], [9.553, 9.366, 22.829], [6.108, 6.082, 18.014], [4.489, 5.553, 18.956], [5.761, 9.155, 17.688], [7.909, 4.192, 16.805], [8.019, 8.344, 23.601], [8.305, 6.469, 21.063], [9.168, 5.396, 22.588], [5.685, 2.243, 21.601], [1.924, 0.608, 17.962], [2.709, 2.403, 21.952], [4.888, 5.683, 21.179], [2.973, 9.312, 17.811], [2.324, 5.309, 22.431], [2.973, 0.285, 23.193], [8.477, 9.3, 21.119], [6.38, 4.165, 21.446], [7.559, 6.012, 15.885], [3.248, 9.686, 20.906], [0.417, 7.521, 19.847], [10.252, 7.056, 23.074], [4.168, 9.223, 22.663], [6.94, 7.675, 17.033], [4.536, 2.138, 19.129], [4.626, 3.943, 23.508], [5.486, 0.304, 23.154], [8.013, 3.583, 22.492], [8.649, 2.388, 16.812], [8.504, 7.545, 18.498], [9.561, 6.013, 19.246], [3.956, 3.716, 17.797], [9.38, 2.088, 22.371], [6.091, 3.835, 15.991], [0.2, 0.638, 22.981], [9.501, 4.452, 15.557], [5.708, 5.673, 14.904], [6.822, 0.403, 21.528], [1.7, 7.427, 16.806], [3.91, 1.225, 17.384], [2.871, 7.636, 22.889], [1.682, 0.507, 21.46], [4.051, 7.393, 19.587], [1.288, 7.114, 21.682], [5.793, 9.057, 21.26], [0.275, 2.221, 20.879], [-0.01, 5.312, 20.984], [0.83, 9.082, 21.797], [5.642, 0.565, 19.643], [0.899, 0.647, 16.255], [-0.03, 2.576, 15.59], [1.969, 9.622, 12.8], [4.418, 9.751, 15.862], [2.504, 3.718, 12.82], [4.508, 1.232, 14.843], [8.619, 4.313, 18.738], [10.5, 0.758, 12.867], [9.362, 1.94, 18.864], [0.42, 2.745, 13.738], [9.31, 0.916, 14.791], [6.031, 5.454, 11.34], [0.009, 8.936, 14.167], [2.119, 3.385, 15.839], [6.286, 3.288, 11.563], [9.244, 6.548, 14.434], [0.608, 10.581, 19.497], [2.806, 1.42, 19.697], [2.559, 8.592, 15.167], [4.201, 2.889, 15.762], [3.088, 6.078, 17.408]]}, "notes_on_the_results": {"known_limit": "Where our DFT code holds a lanthanide's 4f shell in the core, it uses pslibrary's PAW files with an added f projector. That projector was set by agreement with VASP, so a repeat in VASP isn't wholly independent. "}, "run_times": ["melt and quench of 2 cells with the learned potential PET-MAD, 64 runs (165 atoms): 2,221 to 6,675 s each on 4 vCPUs (AMD EPYC, Intel Xeon).", "r²SCAN relaxation in our DFT code, 128 runs (165 atoms): 161 to 1,222 s each on 16 vCPUs (AMD EPYC, Intel Xeon).", "HSE06 single point in our DFT code, 4 runs (165 atoms): 526 to 1,057 s each on 16 vCPUs (AMD EPYC, Intel Xeon)."]}